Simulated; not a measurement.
{"formula": "Y4Si2O7S3", "space_group": "I4_1/amd", "property": "phonon spectrum", "method": {"name": "harmonic phonons by finite displacements in r²SCAN", "program": "Our DFT code for the forces and phonopy 4.13 for the interpolation, with our own scripts for the force constants and sums", "known_error": "In our tests of r²SCAN, 11 of 136 crystals with a measured structure had an imaginary mode, and in 7 crystals whose lowest mode was at 20i to 73i cm⁻¹, VASP's lay within 9 cm⁻¹ of it."}, "notes": ["The force constants are from frozen waves at 2 distinct wavevectors, on a superlattice that is at least 11 Å across.", "The LO–TO splitting is from Born charges and ε∞ found by perturbation theory in our DFT code with r²SCAN.", "The optical frequencies at Γ are without the shift of the longitudinal modes.", "The zone's boundary is listed only where a wave doubles the cell.", "The dispersion's lines are in the reciprocal axes of the conventional cell, and run from Γ up to the wave that doubles the primitive cell. A point with * is interpolated, which is least sure for the lowest branches, and can make a real mode imaginary. At ζ = 0 the longitudinal modes have their shift for that direction. Only the lowest and the highest modes are listed, and … stands for the rest.", "A negative frequency is an imaginary one.", "Wavevectors q are in the reciprocal axes of the conventional cell.", "The remaining notes are on the crystal's structure and ground state.", "The gap in r²SCAN is typically 20 to 30% too narrow, by our tests."], "caution": "Some of these results are doubtful; see the notes after them.", "structure": {"origin_choice": 2, "cell": {"a": 11.674, "c": 13.638}, "sites": [["Y", "16g", 0.1718, 0.4218, 0.875], ["Y", "16h", 0, 0.0136, 0.3409], ["Si", "16h", 0, 0.1249, 0.0961], ["O", "8e", 0, 0.25, 0.1482], ["O", "16h", 0, 0.0178, 0.1738], ["O", "32i", 0.1224, 0.1089, 0.0415], ["S", "4a", 0, 0.75, 0.125], ["S", "4b", 0, 0.25, 0.375], ["S", "16f", 0.3535, 0, 0]], "relaxed_in": "r²SCAN", "starting_structure": "a measured one from the Crystallography Open Database"}, "values": {"has_imaginary_modes": true, "most_imaginary_frequency_cm-1": -24, "most_imaginary_at": "Γ", "highest_frequency_cm-1": 1061, "optical_frequencies_at_gamma_cm-1": [-24, 24, 24, 81, 81, 94, 95, 102, 102, 103, 107, 108, 108, 110, 114, 115, 116, 117, 117, 119, 122, 122, 123, 123, 128, 129, 134, 138, 142, 142, 147, 147, 147, 149, 149, 149, 149, 151, 159, 159, 164, 167, 167, 168, 173, 174, 175, 177, 182, 185, 185, 186, 186, 191, 195, 195, 196, 197, 197, 206, 210, 213, 213, 214, 215, 215, 219, 226, 227, 227, 231, 232, 233, 233, 236, 236, 238, 239, 239, 249, 249, 255, 255, 256, 257, 257, 263, 263, 264, 266, 267, 267, 276, 276, 277, 281, 286, 290, 293, 294, 295, 295, 300, 300, 305, 307, 308, 308, 313, 318, 318, 320, 326, 327, 327, 330, 330, 355, 355, 358, 359, 360, 366, 368, 368, 374, 383, 402, 421, 421, 428, 432, 432, 436, 436, 440, 448, 448, 466, 466, 478, 496, 496, 512, 522, 530, 530, 534, 534, 544, 544, 544, 546, 546, 551, 570, 570, 738, 739, 749, 758, 856, 858, 858, 863, 863, 863, 874, 874, 876, 876, 897, 909, 938, 942, 943, 947, 951, 956, 963, 965, 965, 983, 983, 985, 1048, 1048, 1053, 1053], "highest_longitudinal_frequency_at_gamma_cm-1": 1061, "frequencies_at_zone_boundary_cm-1": {"q = (0, 0, 1)": [11, 11, 61, 61, 74, 74, 78, 78, 79, 79, 98, 98, 98, 98, 105, 105, 108, 108, 114, 114, 120, 120, 123, 123, 123, 123, 128, 128, 136, 136, 144, 144, 144, 144, 150, 150, 152, 152, 153, 153, 158, 158, 164, 164, 167, 167, 169, 169, 169, 169, 176, 176, 182, 182, 182, 182, 195, 195, 198, 198, 201, 201, 204, 204, 209, 209, 224, 224, 224, 224, 227, 227, 227, 227, 230, 230, 235, 235, 239, 239, 244, 244, 248, 248, 248, 248, 251, 251, 252, 252, 272, 272, 274, 274, 276, 276, 276, 276, 279, 279, 296, 296, 296, 296, 305, 305, 306, 306, 309, 309, 314, 314, 315, 315, 325, 325, 326, 326, 336, 336, 356, 356, 362, 362, 367, 367, 370, 370, 379, 379, 410, 410, 429, 429, 435, 435, 446, 446, 447, 447, 452, 452, 468, 468, 492, 492, 520, 520, 538, 538, 540, 540, 545, 545, 546, 546, 548, 548, 563, 563, 739, 739, 754, 754, 856, 856, 863, 863, 873, 873, 876, 876, 880, 880, 900, 900, 942, 942, 945, 945, 954, 954, 963, 963, 971, 971, 990, 990, 1046, 1046, 1061, 1061]}, "dispersion_cm-1": {"(ζ, 0, 0)": {"ζ = 0": [-24, 0, 0, 0, 24, 24, 81, 83, 94, 95, 102, 102, 103, 107, 108, 110, 113, 114, 115, "…", 985, 1008, 1048, 1053, 1053, 1061], "ζ = 1/2*": [41, 48, 54, 60, 61, 65, 77, 82, 84, 87, 92, 96, 96, 99, 101, "…", 1002, 1047, 1050, 1057, 1061], "ζ = 1": [11, 11, 61, 61, 74, 74, 78, 78, 79, 79, 98, 98, 98, 98, 105, 105, 108, 108, 113, 113, 120, 120, 123, 123, 123, 123, 128, 128, 136, 136, "…", 963, 963, 971, 971, 990, 990, 1046, 1046, 1061, 1061]}, "(ζ, ζ, 0)": {"ζ = 0": [-24, 0, 0, 0, 24, 24, 81, 83, 94, 95, 102, 102, 103, 107, 108, 110, 113, 114, 115, "…", 985, 1008, 1048, 1053, 1053, 1061], "ζ = 1/4*": [24, 35, 35, 46, 60, 68, 79, 80, 82, 91, 98, 99, 99, 102, 104, 107, "…", 1006, 1048, 1052, 1055, 1060], "ζ = 1/2*": [50, 50, 64, 64, 73, 73, 75, 75, 87, 87, 94, 94, 99, 99, 105, 105, 111, 111, 116, 116, 120, 120, 126, 126, 131, 131, 133, 133, 136, 136, "…", 961, 961, 975, 975, 998, 998, 1049, 1049, 1058, 1058]}, "(0, 0, ζ)": {"ζ = 0": [-24, 0, 0, 0, 24, 24, 81, 81, 94, 97, 102, 102, 103, 107, 108, 108, 110, 114, 115, 116, 117, 117, "…", 965, 965, 983, 983, 985, 1048, 1048, 1053, 1053], "ζ = 1/2*": [11, 11, 40, 49, 49, 74, 74, 84, 93, 93, 95, 96, 99, 100, 104, 105, 105, 109, 116, 118, 118, "…", 965, 980, 987, 987, 1047, 1047, 1057, 1057], "ζ = 1": [11, 11, 61, 61, 74, 74, 78, 78, 79, 79, 98, 98, 98, 98, 105, 105, 108, 108, 113, 113, 120, 120, 123, 123, 123, 123, 128, 128, 136, 136, "…", 963, 963, 971, 971, 990, 990, 1046, 1046, 1061, 1061]}}, "density_of_states": {"bin_width_cm-1": 100, "percent_of_modes": [7, 25, 22, 14, 7, 8, 0, 2, 6, 7, 2], "percent_imaginary": "<0.1"}, "mean_frequency_cm-1": null, "zero_point_energy_meV_per_atom": null, "vibrational_entropy_J_per_K_mol_atoms": null, "isochoric_heat_capacity_J_per_K_mol_atoms": null}, "ground_state": {"method": "r²SCAN", "program": "our DFT code", "energy_above_hull_meV_per_atom": 0, "magnetic_order": "none"}, "notes_on_the_results": {"notes": ["There are imaginary modes at 1 of the 2 wavevectors that were calculated. The lowest calculated mode is 24i cm⁻¹ at Γ. It has 48% of its kinetic energy on S and 45% on Y, and moves the atoms mostly perpendicular to c. S moves furthest. So the crystal would probably distort at 0 K, unless zero-point motion prevents it. Heat can make such a structure stable, which harmonic phonons can't show.", "The sums over the modes don't count as values, since they need every mode to be real. With every imaginary mode taken as a real one of the same size, the sums over the zone give a mean frequency of 373 cm⁻¹, a zero-point energy of 69.3 meV per atom, and at 298 K an entropy of 20.8 and a heat capacity of 18.8 J/(K·mol of atoms). The lowest gap in the spectrum runs from 478 to 491 cm⁻¹."]}, "run_times": {"this_property": ["Our DFT code, r²SCAN single point (64 atoms, 16 k-points): 53 s on 4 vCPUs (AMD EPYC).", "Our DFT code, r²SCAN single point, 46 runs: from 26 s (64 atoms, 16 k-points) to 1.9 min (128 atoms, 8 k-points) on 16 vCPUs, summing to 36 min.", "Our DFT code, r²SCAN DFPT permittivity and Born charges with their ground state (64 atoms, 16 k-points, further k-points of its own for the field's response): 68 s on 16 vCPUs (AMD EPYC).", "phonopy, phonon spectrum and thermal properties from given force constants (64 atoms): 17 s on 4 vCPUs (AMD EPYC).", "phonopy, phonon density of states from given force constants (64 atoms): 6 s on 4 vCPUs (AMD EPYC).", "phonopy, phonon dispersion from given force constants (64 atoms): 4 s on 4 vCPUs (AMD EPYC).", "Together these used 10 vCPU-hours."]}}